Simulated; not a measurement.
{"formula": "LiBa2CuP2", "space_group": "P-6m2", "property": "band gap", "method": {"name": "HSE06, without phonons or spin–orbit coupling, but for the values that name the coupling", "program": "dft", "known_error": "In our tests on 80 compounds of Cu or Ag, HSE06 missed the measured gap by 0.35 eV on average, and was usually too narrow."}, "values": {"band_gap_eV": 0.99, "gap_type": "indirect", "valence_top_at": "Γ", "conduction_bottom_at": "M", "least_direct_gap_eV": 1.19, "least_direct_gap_at": "Γ", "band_gap_with_spin_orbit_eV": 0.98}, "structure": {"cell": {"a": 4.338, "c": 8.966}, "sites": [["Li", "1a", 0, 0, 0], ["Ba", "2h", "1/3", "2/3", 0.2504], ["Cu", "1f", "2/3", "1/3", 0.5], ["P", "1b", 0, 0, 0.5], ["P", "1e", "2/3", "1/3", 0]], "relaxed_in": "r²SCAN", "starting_structure": "a calculated one from the Open Quantum Materials Database"}, "ground_state": {"method": "r²SCAN", "program": "dft", "energy_above_hull_meV_per_atom": 22, "band_gap_eV": 0.56, "magnetic_order": "none"}, "notes_on_the_results": {"notes": ["The gap with spin–orbit coupling is HSE06's, less the 0.01 eV that the coupling takes from the gap in r²SCAN on this structure."]}, "run_times": {"this_property": ["HSE06 single point with band energies (6 atoms, 108 k-points, bands at 2 k-points): 8 s on 16 vCPUs (AMD EPYC).", "r²SCAN+SOC single point with band energies (6 atoms, 108 k-points, with a search for the band edges over many further k-points): 11 s on 16 vCPUs (Intel Xeon).", "Together these used 5.1 vCPU-minutes.", "Of these, the runs added for a study of the band edges with spin–orbit coupling (methods run: r²SCAN+SOC) used 2.9 vCPU-minutes.", "A calculation may also rest on runs that weren't added for it."]}}